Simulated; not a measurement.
{"formula": "Zr4Co3Ge", "space_group": "Pm", "property": "magnetic ordering temperature, exchange couplings and magnons", "method": {"name": "r²SCAN linear response, with a classical Monte Carlo", "program": "The DFT code and UppASD 6.0.2"}, "notes": ["The spins are turned slightly, with all the electrons free to relax, and the energy is mapped on E = −Σ J e·e over pairs of unit vectors, so a positive J favours parallel spins.", "The model leaves out anisotropy, which can hold a collinear order against a small gain.", "The Curie–Weiss temperature is much rougher than an ordering temperature, and can have the wrong sign where couplings compete.", "A coupling's neighbours are the number of such pairs that an atom of its first site has, on average.", "An element's sites are numbered as they come in the structure.", "The remaining notes are on the crystal's structure and ground state.", "r²SCAN puts the magnetic metals Cr, Fe and Co too low in energy beside many of their compounds, so one that has been made can seem unstable, most of all where that element is among its competing phases.", "r²SCAN can give a metal moments that are too large, or that the real one lacks, and can choose the wrong order."], "caution": "Some of these results are doubtful; see the notes after them.", "values": {"curie_temperature_K": null, "mean_field_temperature_K": 257, "curie_weiss_temperature_K": -364, "model_keeps_the_order": false, "magnon_bandwidth_meV": null, "mean_spins_with_what_they_induce_μB": {"Co1": 0.84, "Co2": 0.77, "Co3": 1.04}, "chief_couplings": [{"pair": "Co1–Co3", "distance_Å": 2.71, "neighbours": 2, "spins": "opposed", "J_meV": -5.8}, {"pair": "Co1–Co3", "distance_Å": 4.27, "neighbours": 2, "spins": "opposed", "J_meV": -11.1}, {"pair": "Co1–Co2", "distance_Å": 3.24, "neighbours": 1, "spins": "parallel", "J_meV": -1.6}, {"pair": "Co1–Co2", "distance_Å": 3.41, "neighbours": 1, "spins": "parallel", "J_meV": 0.9}, {"pair": "Co1–Co2", "distance_Å": 5.2, "neighbours": 2, "spins": "parallel", "J_meV": -2.7}, {"pair": "Co1–Co2", "distance_Å": 5.2, "neighbours": 1, "spins": "parallel", "J_meV": -0.1}, {"pair": "Co1–Co2", "distance_Å": 5.31, "neighbours": 2, "spins": "parallel", "J_meV": -5.1}, {"pair": "Co1–Co1", "distance_Å": 4.07, "neighbours": 2, "spins": "parallel", "J_meV": 2.4}, {"pair": "Co1–Co1", "distance_Å": 5.37, "neighbours": 2, "spins": "parallel", "J_meV": -5.3}, {"pair": "Co2–Co2", "distance_Å": 4.07, "neighbours": 2, "spins": "parallel", "J_meV": -1.3}, {"pair": "Co3–Co3", "distance_Å": 4.07, "neighbours": 2, "spins": "parallel", "J_meV": -1.2}, {"pair": "Co2–Co3", "distance_Å": 4.25, "neighbours": 2, "spins": "opposed", "J_meV": -9.6}, {"pair": "Co2–Co3", "distance_Å": 4.27, "neighbours": 2, "spins": "opposed", "J_meV": -20.7}]}, "structure": {"cell": {"a": 5.374, "b": 4.069, "c": 6.271, "beta": 91.02}, "sites": [["Zr", "1a", 0, 0, 0], ["Zr", "1a", 0.2442, 0, 0.4642], ["Zr", "1b", 0.5015, 0.5, 0.8335], ["Zr", "1b", 0.7097, 0.5, 0.3219], ["Co", "1a", 0.5205, 0, 0.098], ["Co", "1a", 0.7243, 0, 0.6154], ["Co", "1b", 0.212, 0.5, 0.1992], ["Ge", "1b", 0.0058, 0.5, 0.6956]], "relaxed_in": "r²SCAN", "starting_structure": "a calculated one from the Open Quantum Materials Database"}, "ground_state": {"method": "r²SCAN", "program": "dft", "energy_above_hull_meV_per_atom": 122, "magnetic_order": "ferrimagnetic", "kind_of_order_is_decided_in_this_method": false}, "notes_on_the_results": {"notes": ["In this calculation it is a metal. The moments on Zr3 (0.23 μB) and Zr4 (0.12 μB) count as induced, and not as spins. Induced moments are by Hirshfeld's partitioning. The spins of Co1 and Co3 are given the atoms' own moments, by Hirshfeld's partitioning, since the DFT code's figure for the moment that turns with each is much smaller, or of the other sign. The magnons depend on that choice, and are rough.", "All of one atom's couplings add up to: Co1 +18.0, Co2 +49.4, Co3 +100 meV. In such a sum each counts as positive where it favours this order. The model fades them out between 12 and 24 Å, and each sum is of the faded ones, though the chief couplings are given whole. In the model, parallel spins lie 74 meV per spin above this order, with the structure held.", "Cooled in UppASD, the model ends in a spiral or canted state, 0.20 meV per spin below this order. That gain is 0.7% of the cooled state's energy. In that state the Co1–Co3 pairs at 4.27 Å that are opposed in this order have a mean cosine of −0.85, and the Co1–Co1 pairs at 5.37 Å that are parallel in this order have a mean cosine of +0.28.", "In a classical Monte Carlo (UppASD) the cooled state orders at 168 K, against 257 K in mean field. Since that state isn't the collinear order that was calculated, only the mean-field figure, which is nearly the same for both, is given as a value. Moments this small change their size as they turn, which the model leaves out, so the temperatures may be wrong by a factor of two or more. In a ferrimagnet the Curie–Weiss temperature describes only the susceptibility far above the transition, and says little about the transition itself.", "The response is on a k-mesh of 720 points, with a smearing of 0.1 eV.", "A metal's distant couplings converge slowly. In our test on 142 metals of up to 16 atoms, by the force theorem, a k-mesh 1.5 times as fine, with the couplings faded out by 36 Å, changed the mean-field temperature by a median 1%. It changed those stiffnesses and magnon speeds that we would give as values by a median 3%, and one in ten by over 14%, and it reversed the order's stability against small turns in 9 of the metals.", "The remaining notes are on the crystal's structure and ground state.", "The magnetic order is undecided, since the lowest states are too close to rank with confidence."]}, "run_times": {"this_property": ["r²SCAN single point (8 atoms, 120 k-points, spin-polarised, light settings): 15 s on 4 vCPUs (AMD EPYC).", "r²SCAN single point with exchange couplings (8 atoms, 720 k-points, spin-polarised): 25 min on 16 vCPUs (Intel Xeon).", "UppASD, classical Heisenberg Monte Carlo temperature scan with the model's ground state (3 spins and 1,919 couplings per cell, supercells of some thousands of spins): 8.0 min on 4 vCPUs (AMD EPYC).", "Together these used 7.3 vCPU-hours."]}}